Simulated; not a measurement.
{"formula": "Tl2FeHfO6", "space_group": "R3", "property": "orbital make-up of the electronic states", "method": {"name": "r²SCAN+U (U = 2.5 eV on Fe), with Löwdin's projections of the states", "program": "our DFT code", "known_error": "In our tests on eleven compounds of Cr to Ni, VASP's U, which acts on other orbitals than our DFT code's, gave the d states 1 to 9 points more of the valence edge, in one made the lowest empty state another band's, and moved the d states' centre up by up to 0.4 eV and the anion's p down by up to 0.6 in the five where those were compared, while another choice of orbitals often changes a share by 10 to 60% of itself."}, "notes": ["Our DFT code projects the states on free atoms' orbitals, made orthogonal by Löwdin's method, and our own script averages over energy, so counts and shares are approximate.", "A shell's centre is the mean energy of the middle 80% of its filled states, over all its element's atoms, and its marks are the means around their 10% and 90% points. Its count includes its share of the bonds, so a formally empty shell has one too.", "What a shell has below the lowest energy that is counted, as in the 2s bands of N, O and F, is left out, so its count can be short.", "Energies are from the Fermi level, and states are counted down to −12 eV, or −17 for Tl 6s. A shell may have gaps between its marks, so its centre is a mean and needn't be a level. Weight in a distant band can pull a mark far out, and the centre too.", "The U lowers the filled states of the shell that it acts on and raises the empty ones, so these figures depend on its size.", "Densities of states are of both spins, and are converged to about 5%, except beside narrow peaks and in dips. Those at the Fermi level are averaged over about 0.1 eV, so beside a steep edge they take in its tail.", "The rest of the states lies in shells that aren't named, such as most elements' outer s, or in no orbital, as between the atoms. Most metals' empty p shells aren't projected on, so their neighbours' counts and shares take in part of that weight.", "These states are calculated without spin–orbit coupling, which would split Hf 5d and Tl 6p.", "The remaining notes are on the crystal's structure and ground state.", "r²SCAN+U can choose the wrong magnetic order, or give one to a crystal that really has none."], "caution": "The crystal's structure or ground state is in some doubt; see the notes after the results.", "structure": {"cell": {"a": 5.564, "c": 14.252}, "sites": [["Tl", "3a", 0, 0, 0], ["Tl", "3a", 0, 0, 0.4812], ["Fe", "3a", 0, 0, 0.7239], ["Hf", "3a", 0, 0, 0.2247], ["O", "9b", 0.0571, 0.3418, 0.3002], ["O", "9b", 0.0894, 0.7488, 0.7954]], "relaxed_in": "r²SCAN+U (U = 2.5 eV on Fe)", "starting_structure": "a calculated one from the Alexandria database"}, "values": {"filled_shells": {"Tl 6s": {"electrons_per_atom": 1.0, "centre_eV": -5.67, "lower_mark_eV": -7.7, "upper_mark_eV": -0.2}, "Tl 6p": {"electrons_per_atom": 0.7, "centre_eV": -4.5, "lower_mark_eV": -6.5, "upper_mark_eV": -2.8}, "Fe 3d": {"electrons_per_atom": 5.6, "centre_eV": -6.94, "lower_mark_eV": -8.0, "upper_mark_eV": -3.0}, "Hf 5d": {"electrons_per_atom": 1.7, "centre_eV": -5.01, "lower_mark_eV": -7.5, "upper_mark_eV": -2.9}, "O 2p": {"electrons_per_atom": 5.0, "centre_eV": -3.85, "lower_mark_eV": -6.6, "upper_mark_eV": -2.2}}, "states_at_the_fermi_level_per_eV_per_atom": 0.12, "mean_states_per_eV_per_atom_in_ranges_from_the_fermi_level": {"−1.5 to 0 eV": 0.066, "−0.3 to 0 eV": 0.24, "0 to 0.3 eV": 0.053, "0 to 1.5 eV": 0.26}, "shares_at_the_fermi_level_percent": {"Tl 6s": 42, "O 2p": 36, "Fe 3d": 13, "Hf 5d": 2, "Tl 6p": 2, "the rest": 4}, "states_at_the_fermi_level_per_eV_per_atom_of_its_element": {"Tl 6s": 0.26, "Tl 6p": 0.012, "Fe 3d": 0.16, "Hf 5d": 0.027, "O 2p": 0.074}}, "ground_state": {"method": "r²SCAN+U", "program": "our DFT code", "energy_above_hull_meV_per_atom": 141, "magnetic_order": "antiferromagnetic"}, "notes_on_the_results": {"notes": ["Within 1.5 eV of the Fermi level the density of states, per eV and atom and averaged over about 0.1 eV, is highest (0.81) at +1.45 eV. Unaveraged, it is under 0.002, as in a gap or a very light band, from about −1.65 to −1.05 eV.", "The remaining notes are on the crystal's structure and ground state.", "The electrons with a U may settle in several states, and this is the lowest that a search found in this cell.", "The crystal comes out as a metal with its U, which suits insulators: a U favours moments, and an order of charges or orbitals that would open a gap can be missed."]}, "run_times": {"this_property": ["Our DFT code, r²SCAN+U single point with density of states (20 atoms, 8×8×8 k-mesh, 14×14×14 k-mesh for the density of states, spin-polarised): 10 min on 16 vCPUs (Intel Xeon)."]}}